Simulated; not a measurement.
{"formula": "Ge2SeS", "space_group": "Pmc2_1", "property": "spin–orbit splittings at the band edges", "method": {"name": "r²SCAN with spin–orbit coupling", "program": "dft", "known_error": "In our tests on 11 semiconductors with no atom heavier than tellurium, r²SCAN's split-off energies were typically 5% under the measured ones (in Carrier and Wei, arXiv:cond-mat/0403409), while its gaps are usually too narrow, and its spin splittings have had only one test against measurement (Sakano et al., arXiv:1205.3005)."}, "notes": ["The bands, and so the gap, were made self-consistent with spin–orbit coupling, with no atom moved.", "Coordinates of k are in the reciprocal axes of the conventional cell.", "The remaining notes are on the crystal's structure and ground state.", "The gap in r²SCAN+rVV10 is typically 20 to 30% too narrow, by our tests."], "values": {"r²SCAN_gap_without_the_coupling_eV": 1.26, "r²SCAN_gap_with_the_coupling_eV": 1.25, "valence_top_at": "near k = (0.03, 0, 0)", "conduction_bottom_at": "near k = (0, 0.02, 0)", "valence_spin_splitting_meV": 12, "valence_spin_splitting_coefficient_α_eV_Å": 0.14, "conduction_spin_splitting_meV": 2, "conduction_spin_splitting_coefficient_α_eV_Å": 0.05}, "measured": ["Measured on Ge2SeS (alloy, Pnma): band gap 1.28 eV (optical absorption).", "Measured on Ge2SeS (alloy, Pnma): band gap 1.38 eV (polarised absorption and photoreflectance)."], "structure": {"cell": {"a": 3.703, "b": 4.499, "c": 10.748}, "sites": [["Ge", "2a", 0, 0.1086, 0], ["Ge", "2b", 0.5, 0.3558, 0.2485], ["Se", "2a", 0, 0.2617, 0.7685], ["S", "2b", 0.5, 0.2392, 0.4682]], "relaxed_in": "r²SCAN+rVV10", "starting_structure": "a calculated one from the Materials Project"}, "ground_state": {"method": "r²SCAN+rVV10", "program": "dft", "energy_above_hull_meV_per_atom": 31, "magnetic_order": "none"}, "notes_on_the_results": {"notes": ["Without the coupling, neither edge is a threefold level that lies clear of the other bands, so no split-off energy is given.", "Spins at the valence edge: the band's two branches lie 12 meV apart. The edge lies 0.044 Å⁻¹ from Γ, where time reversal makes them meet, and 3.3 meV higher than the band there. Near Γ they part by 2αk, with a linear coefficient α of 0.14 eV Å along [1 0 0], 0.07 along [0 1 0], and next to nothing at right angles to both. The spins turn the opposite way to k as k goes round the point, in Dresselhaus's pattern. Their component along any one axis makes up at most 77% of their squared length, with each direction of k weighted by its splitting squared.", "Spins at the conduction edge: the band's two branches lie 2.3 meV apart. The edge lies 0.022 Å⁻¹ from Γ, where time reversal makes them meet, and under 1 meV lower than the band there. Near Γ they part by 2αk, with a linear coefficient α of 0.05 eV Å along [0 1 0] and next to nothing across it. The spins keep mostly to one axis, along [1 0 0]. Their component along it makes up 97% of their squared length, with each direction of k weighted by its splitting squared."]}, "run_times": {"this_property": ["r²SCAN single point, 2 runs (8 atoms): 4 s (60 k-points) and 17 s (210 k-points) on 4 vCPUs.", "r²SCAN single point with band energies, 4 runs (8 atoms, 60 k-points): from 5 s (bands at 5 k-points) to 25 s (bands at 84 k-points) on 4 vCPUs, summing to 45 s.", "r²SCAN+SOC single point with band energies (8 atoms, 60 k-points, with a search for the band edges): 3.1 min on 16 vCPUs (Intel Xeon).", "Together these used 55 vCPU-minutes."]}}